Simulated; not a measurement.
{"formula": "LaNi5Si2", "space_group": "Immm", "property": "Bader charges", "method": {"name": "r²SCAN, with Bader's analysis of the density", "program": "our DFT code", "known_error": "In our tests on over 100 crystals, our DFT code's and VASP's mean charges of an element differed by 0.01 e in the median, and by about 0.3 e at most, in perchlorates, where our DFT code's match a calculation with all the electrons."}, "notes": ["A Bader charge is not an oxidation state: in a salt it's usually smaller, and in an alloy it also counts how the atoms share the space.", "Our own script averages the atoms' charges, and gives any maximum of the density on a bond between two like atoms of a non-metal or metalloid to those atoms.", "Electrons between the atoms, as in an electride, count as an atom's unless the density has a maximum there."], "values": {"mean_charges_e": {"La": 1.48, "Ni": -0.38, "Si": 0.2}, "mean_basin_volumes_Å3": {"La": 19.6, "Ni": 13.3, "Si": 12.4}}, "structure": {"cell": {"a": 3.667, "b": 6.532, "c": 9.27}, "sites": [["La", "2a", 0, 0, 0], ["Ni", "2d", 0.5, 0, 0.5], ["Ni", "8l", 0, 0.1862, 0.347], ["Si", "4j", 0.5, 0, 0.2615]], "relaxed_in": "r²SCAN", "starting_structure": "a calculated one from the Alexandria database"}, "ground_state": {"method": "r²SCAN", "program": "our DFT code", "energy_above_hull_meV_per_atom": 59, "magnetic_order": "none"}, "run_times": {"this_property": ["Our DFT code, r²SCAN single point with Bader charges (8 atoms, 864 k-points): 42 s on 4 vCPUs (AMD EPYC)."]}}